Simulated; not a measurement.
{"film": "amorphous In–Ga–Zn oxide (In:Ga:Zn = 5:1:6)", "defect": "one added H", "method": "Plane-wave PAW DFT in VASP 6.6.1, with the potentials In_d, Ga_d_GW, Zn, O and H, at 450 eV, in a periodic amorphous cell of about 72 metal atoms, made self-consistent at the one k-point (¼, ¼, ¼). Each run begins with a rough one in PBEsol, which in a charged cell gives a BRMIX warning, as it starts from neutral atoms. Every run is a single point at a structure that r²SCAN relaxed in our DFT code, in a cell that a learned potential had quenched. A defect's structure is a minimum from a search about one site. It needn't be the lowest there, nor its charge the stable one. The cell has one defect for about 100 O, and a uniform background cancels any charge. Its O are matched to the perfect film's by the least movement, which also names any vacant site, and a distance from the defect is from the nearest of that site and its H. r²SCAN and LAK are meta-GGAs, and HSE06 is a screened hybrid. A shift is a core electron's binding energy, as XPS sees it, less its element's mean in the perfect cell. An initial-state shift has no hole, and is that of the depth of r²SCAN's 1s level, for the metals too. A shift with the hole comes from the cost in total energy of taking an electron from one atom's O 1s, In 3d, Ga 2p or Zn 2p shell and out of the cell, while the valence electrons relax, without spin, and the atoms and the other core electrons are held. That cost less the 1s level's depth is set against its mean over eight O, or two atoms of that metal, drawn at random from the perfect cell, and the difference is added to the initial-state shift. A defect's cell is aligned with the perfect one on the levels of the half of the atoms that lie furthest from the defect. The atoms described are any hydroxyl's O, the nearest metal to any H on metal and, where electrons are trapped, the nearby metal or pair of metals whose spheres gain most s electrons in r²SCAN. Beside an H, those must also match the metals that hold the electrons in our DFT code. If that leaves no O or no metal, the most changed one is added, which is that within 4 Å whose 1s level the defect moves most, up or down. In, Ga and Zn count as bonded to O within 2.65, 2.35 and 2.5 Å, and to H within 2.45, 2.2 and 2.25, and H to O within 1.3.", "film's_making": "The film is modelled by 7 cubic, periodic and stoichiometric cells of 162 atoms, with no surface and no hydrogen of their own. A learned potential cooled each from a melt, at 10 K/ps from 1,900 to 700 K, at no pressure. 1 more of this film's cells was dropped for beginning to crystallise. r²SCAN relaxed the cells to zero pressure, though a cube keeps a shear stress of about 1 GPa, and aged them: it put a vacancy (neutral, and +2) or a proton at each O, or a hydride beside each metal atom, relaxed, undid that and relaxed again, and kept any form that was over 0.04 eV lower with no O–O or metal–metal bond. A wider search can still find lower ones. A sputtered or ALD film isn't made so, and its structure may differ.", "known_errors": "An initial-state shift can have the wrong sign beside a defect: in our first 450 or so defects, r²SCAN's hole added 0.4 to 1.0 eV at a hydroxyl, and took 0.3 to 1.0 eV from a metal with trapped electrons, 0.2 ± 0.1 from a hydride's metal and 0.1 ± 0.2 from an O beside a vacancy. Beside a charged defect that was alone, with no free carriers, the shifts would be roughly 0.2 eV higher for each positive charge and lower for each negative one, which can be 100% of them, and that isn't added. The few drawn atoms leave the zero of the shifts with a hole unsure by about 0.04 eV, or 8% of a shift of 0.5 eV. In five defects' cells, a cutoff of 600 eV or four k-points moved r²SCAN's shifts by at most 0.01 eV, or 2% of their mean size. Between gases, such shifts were within about 5% of those of PySCF with all electrons, though each metal had only two or three gases. No larger cell was tried, and no second code has repeated a film.", "lab_check": "Against hydroxyls' measured O 1s shifts in eight crystalline hydroxides and oxyhydroxides, r²SCAN's were 14% (0.16 eV) off on average, mostly too small, which passes our bar of 25%. LAK's and HSE06's were 12% off. In amorphous InGaZnO₄, ZnGa₂O₄ and ZnAl₂O₄, seven separations of O 1s from a metal's line, less the same in that metal's own oxide, were 92% (0.23 eV) off in r²SCAN, which misses that bar, though the sources themselves scatter by 0.1 to 0.3 eV. The shifts of metal–metal bonds in GaSe and InSe had the right sign and were 33% too small, but are too few for a test. No shift at a vacancy or a hydride was checked.", "series": "XPS shifts: added H atoms in amorphous In–Ga–Zn oxide (In:Ga:Zn = 5:1:6)", "cell": {"name": "cell 3, site 79", "atoms_with_no_defect": "In30 Ga6 Zn36 O90", "side_Å": 12.78, "film's_density_g/cm³": 6.14}, "charge": "−1", "hydrogen_is": "H on metal", "atoms_within_4_Å_of_the_defect_or_described_below,_by_their_numbers_in_this_cell,_xyz_in_Å": "H 162: 0.00 0.00 0.00; Zn 62: -1.51 -0.51 0.46; In 8: 0.98 1.77 0.17; O 117: 2.43 0.61 -0.66; O 134: -0.46 1.92 -1.72; In 16: 2.05 -1.46 -0.74; O 90: -1.19 -1.00 2.30; O 86: 0.46 -2.77 0.14; O 79: 0.35 1.71 2.25; O 114: 0.55 -1.37 -2.44; O 96: -2.80 0.93 0.44; Zn 58: 0.00 0.51 -2.95; O 99: -2.06 -2.03 -0.80; Ga 30: -0.48 -2.66 -1.50; Zn 39: 0.22 -0.04 3.12; Zn 69: -2.30 2.18 -1.06; Zn 61: -0.47 -2.78 1.98; O 123: 3.00 -1.44 1.16; O 146: 0.63 3.75 0.41", "about_this_form": ["This form came from a search for H on metal, which usually isn't the lowest at this charge: in r²SCAN a hydroxyl beside a metal–metal bond is often lower."], "atoms": [{"line": "O 1s of atom 123", "is": "the most changed O within 4 Å", "neighbours_(and_how_many_O_each_metal_has)": "Zn at 2.00 Å (4 O), In at 2.08 Å (5 O), Zn at 2.10 Å (4 O), In at 2.13 Å (6 O)", "from_the_defect_Å": 3.52, "in_the_perfect_film": "In at 2.04 Å (5 O), Zn at 2.06 Å (5 O), In at 2.09 Å (6 O), Zn at 2.29 Å (5 O)", "moved_from_there_Å": 0.15, "initial-state_shift_in_r²SCAN_eV": 0.33, "of_which_the_change_from_the_perfect_film_eV": 0.47, "shift_with_the_hole_eV": {"r²SCAN": 0.26, "LAK": 0.25, "HSE06": 0.3}}, {"line": "Zn 2p of atom 62", "is": "the nearest metal to an H on metal", "neighbours": "O at 1.93, 1.94 and 2.05 Å; H at 1.66 Å; nearest metal Zn at 2.92 Å", "from_the_defect_Å": 1.66, "in_the_perfect_film": "O at 1.87, 1.94, 2.05 and 2.11 Å; nearest metal Zn at 2.82 Å", "moved_from_there_Å": 0.74, "initial-state_shift_in_r²SCAN_eV": 0.49, "of_which_the_change_from_the_perfect_film_eV": 0.32, "shift_with_the_hole_eV": {"r²SCAN": 0.18, "LAK": 0.14, "HSE06": 0.21}}], "other_atoms_within_4_Å": {"columns": "the atom (and its neighbours), its distance from the defect in Å, its initial-state shift in r²SCAN, and the change in that from the perfect film, in eV", "rows": ["In 8 (4 O and 1 H, was 4 O) 2.03 0.15 0.06", "O 117 (In2Zn) 2.59 -0.15 0.11", "O 134 (InZn3, was Zn3) 2.62 0.44 0.26", "In 16 (6 O) 2.62 0.27 0.29", "O 90 (GaZn3, was Zn3) 2.78 -0.29 0.43", "O 86 (InGaZn2) 2.82 0.58 0.44", "O 79 (In2Zn2) 2.84 -0.07 -0.13", "O 114 (In2GaZn) 2.85 0.79 0.17", "O 96 (InGaZn2) 2.98 0.14 -0.17", "Zn 58 (4 O) 3.00 0.51 0.21", "O 99 (GaZn3) 3.00 0.80 -0.07", "Ga 30 (4 O) 3.09 0.61 0.19", "Zn 39 (4 O) 3.13 0.19 0.33", "Zn 69 (4 O) 3.35 0.17 -0.14", "Zn 61 (4 O) 3.44 -0.06 0.19", "O 146 (In2Zn) 3.83 -0.42 -0.05"]}, "initial-state_shifts_in_r²SCAN_of_the_cell's_90_O": {"mean_change_from_the_perfect_film_of_the_10_within_4_Å_eV": 0.15, "greatest_eV": {"here": 0.96, "at_the_same_sites_in_the_perfect_film": 0.88}, "number_over_+0.8_eV": {"here": 2, "at_the_same_sites_in_the_perfect_film": 2}}, "rough_addition_to_the_shifts_beside_the_defect_if_it_were_alone,_with_no_background_or_free_carriers,_as_a_point_charge_in_the_film's_calculated_static_permittivity_eV": -0.19, "mean_seconds_for_one_hole_on_16_vCPUs,_with_the_last_two_starting_from_r²SCAN's_orbitals": {"the start in PBEsol": 270, "r²SCAN": 450, "LAK": 558, "HSE06": 2778}, "run_times": ["r²SCAN ground state, with core levels and field gradients, in VASP, 2 runs (162 to 163 atoms): 588 to 776 s each on 16 vCPUs (AMD EPYC).", "single points with a core hole in r²SCAN, then LAK, then HSE06, in VASP, 2 runs (163 atoms): 3,419 to 4,694 s each on 16 vCPUs (AMD EPYC, Intel Xeon).", "LAK ground state, with core levels and field gradients, in VASP (163 atoms): 914 s on 16 vCPUs (Intel Xeon).", "HSE06 ground state, with core levels and field gradients, in VASP (163 atoms): 2,833 s on 16 vCPUs (Intel Xeon)."]}